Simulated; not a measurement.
{"formula": "LaRh2GaGe", "space_group": "I4mm", "property": "electric field gradients and quadrupole couplings", "method": {"name": "r²SCAN", "program": "dft", "known_error": "In our tests on 74 crystals, 83 quadrupole couplings of various elements lay typically 10% from the measured ones, and within 25% four times in five, though small ones can be far off."}, "notes": ["The gradients are for atoms at rest. Vzz is the tensor's principal value of largest size. A coupling is the size of eQVzz/h, for the isotope's tabulated quadrupole moment Q (Stone, IAEA, INDC(NDS)-0833, 2021)."], "caution": "Some of these results are doubtful; see the notes after them.", "structure": {"cell": {"a": 4.241, "c": 10.442}, "sites": [["La", "2a", 0, 0, 0], ["Rh", "4b", 0, 0.5, 0.2465], ["Ga", "2a", 0, 0, 0.3691], ["Ge", "2a", 0, 0, 0.6296]], "relaxed_in": "r²SCAN", "starting_structure": "a calculated one from the Open Quantum Materials Database"}, "values": {"sites": {"La": {"Vzz_1e21_V_per_m2": -11.7, "asymmetry": 0.0, "isotope": "139La", "quadrupole_coupling_size_MHz": 58.5, "highest_NQR_line_MHz": 12.5}, "Rh": {"Vzz_1e21_V_per_m2": 0.69, "asymmetry": 0.96}, "Ga": {"Vzz_1e21_V_per_m2": 3.0, "asymmetry": 0.0, "Vzz_axis": "along c (towards a neighbouring Ge)", "isotope": "69Ga", "quadrupole_coupling_size_MHz": 12.4, "highest_NQR_line_MHz": 6.19}, "Ge": {"Vzz_1e21_V_per_m2": 4.22, "asymmetry": 0.0, "isotope": "73Ge", "quadrupole_coupling_size_MHz": 20.0, "highest_NQR_line_MHz": 3.33}}}, "ground_state": {"method": "r²SCAN", "program": "dft", "energy_above_hull_meV_per_atom": 0, "magnetic_order": "none"}, "notes_on_the_results": {"notes": ["By Löwdin's projections, Ga's p orbital along the axis of Vzz holds 0.74 electrons, and the two across it 0.78 each on average. These counts move charge from anions to cations, so they compare only between sites with like neighbours, and to about 0.03 electron. In our tests an imbalance of under 0.2 electron followed the gradient poorly.", "At La, Rh and Ge, a coarser mesh of k-points may change the gradient by up to a quarter, or by 0.04 × 10²¹ V/m² where it is small.", "Where the asymmetry is near 1, Vzz's sign and axis say little."]}, "run_times": {"this_property": ["r²SCAN single point with electric field gradients, 2 runs (5 atoms): 37 s (1,944 k-points) and 70 s (4,608 k-points) on 4 vCPUs (AMD EPYC).", "r²SCAN single point (5 atoms, 972 k-points): 28 s on 4 vCPUs (AMD EPYC).", "Together these used 9.0 vCPU-minutes."]}}